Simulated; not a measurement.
{"material": "NaTa₀.₂₅Nb₀.₇₅O₃/SrTiO₃ on NaTa₀.₂₅Nb₀.₇₅O₃(001)", "family": "junctions of perovskite oxides", "design": {"substrate": "NaTa0.25Nb0.75O3", "face": "001", "first": "NaTa0.25Nb0.75O3", "second": "SrTiO3"}, "junction": "NaTa₀.₂₅Nb₀.₇₅O₃/SrTiO₃ on NaTa₀.₂₅Nb₀.₇₅O₃(001)", "structure": "perovskite", "substrate": "NaTa₀.₂₅Nb₀.₇₅O₃", "face": "(001)", "method": {"program": "dft", "version": "0.2.0 for most permittivities and relaxations of superlattices", "settings": "PAW at 520 eV. Each layer is relaxed in r²SCAN as a strained bulk crystal. Its band edges are those of a dielectric-dependent hybrid, which is PBE0 with its share of exact exchange set once to the inverse of the layer's electronic permittivity in r²SCAN. r²SCAN adds the shifts from a finer k-mesh and from spin–orbit coupling. The potentials at the atoms of an r²SCAN superlattice line up the two layers, whose middles are held while the interfaces relax, and the barriers are the mean of its two interfaces'."}, "check_against_measurements": {"summary": "The barrier for holes was compared with five measured junctions (Schafranek et al., 2011; Treske et al., 2015; Baniecki et al., 2017; Kim et al., 2019; Hoffmann et al., 2026), which are too few for a verdict. Two of the five are photoemission values that their authors think 0.3 and 0.4 eV too small, and two more junctions were left out since laboratories disagree. Its mean error was 0.58 eV in a value, more than the measured values' mean size of 0.34 eV, and 0.43 eV in a change between two junctions, which beats predicting no change (0.73 eV) only through one of the five. Two barriers calculated as 1.1 eV were measured as 0.16 and 0.30 eV, and one calculated as −0.54 eV as 0.15 eV. HSE06, which hadn't been chosen beforehand, did better on the same five, with 0.37 eV in a value and 0.16 eV in a change. The barrier for electrons did worse than predicting no change, with a mean error of 1.2 eV on six junctions, whose values were derived from valence offsets and gaps, or from tunnelling fits that their authors call underestimates (Kim et al., 2017 and 2019; Cho et al., 2021). Alloys and the gaps are unchecked.", "properties": {"barrier for holes": {"bar": "missed, with too few cases, an error in a change of 0.43 eV, against a bar of 0.35 and 0.73 for predicting no change, and an error in a value of 0.58 eV, against a bar of 0.17", "least_change_taken_as_resolved": "0.75 eV"}}, "failed": {"barrier for electrons": "an error in a change of 0.83 eV, against a bar of 0.13 and 0.27 for predicting no change"}}, "warnings": "An alloy is one small ordered cell, the interfaces are undoped, and the atoms don't vibrate. Whether a layer could be grown, or would relax its strain, separate or take another structure, is untested. Each bulk layer keeps a centre of inversion, so a ferroelectric is calculated unpolarised. The superlattice's free planes can polarise. In five junctions with a titanate, barring their moves in the plane changed the r²SCAN line-up by up to 0.05 eV. Relaxed in the DFT code's r²SCAN, eleven alloys' lattice constants lay from 0.1% below to 0.8% above the interpolated ones, so an alloy's strains can be out by that much. Two B cations in equal amounts are in rock-salt order, whose gap may be far from a random alloy's. The layers share an AO plane at one interface and a BO₂ plane at the other, and the barriers are the mean of the two. Those planes leave no charge even where the cations' valences differ, so any electron gas is left out.", "definitions": "The barrier for electrons is the second layer's conduction edge less the first's, and that for holes is the first's valence edge less the second's. Of the four methods, the last is the result, and the only one that the check against measurements speaks of. The substrate only sets the lattice in the plane. Strain is positive under tension, against a lattice that in an alloy is interpolated linearly between calculated ones.", "barriers_from_the_first_layer_into_the_second_eV": {"r²SCAN": {"electrons": 0.208, "holes": -0.43}, "HSE06": {"electrons": 0.37, "holes": -0.434}, "dielectric-dependent hybrid": {"electrons": 0.285, "holes": -0.482}, "that hybrid with spin–orbit coupling": {"electrons": 0.289, "holes": -0.49}}, "calculated_alignment": "staggered (type II)", "layers": [{"material": "NaTa₀.₂₅Nb₀.₇₅O₃", "is_an_ordered_model_of_an_alloy": true, "strains_along_the_cell_vectors_in_the_plane_percent": [0.0, 0.0], "principal_strains_in_the_plane_percent": [0.0, 0.0], "strain_along_the_growth_percent": 0.15, "mean_bonds_A": {"Ta–O": 1.982, "Nb–O": 1.984}, "mean_B_O_B_angles_degrees": {"in the plane": 156.4, "across the plane": 157.6}, "electronic_permittivity_r2scan": 5.35, "share_of_exact_exchange": 0.187, "orbitals_of_the_edges_r2scan": {"valence": {"O 2p": 0.996}, "conduction": {"O 2p": 0.016, "Ta 5d": 0.036, "Nb 4d": 0.947}}, "gap_eV": {"r²SCAN": 2.57, "HSE06": 3.491, "dielectric-dependent hybrid": 3.697, "that hybrid with spin–orbit coupling": 3.685}, "structure_before_relaxing_A": {"symbols": ["O", "O", "O", "O", "O", "O", "O", "O", "O", "O", "O", "O", "Ta", "Nb", "Nb", "Nb", "Na", "Na", "Na", "Na"], "cell": [[5.492, 0.0, 0.0], [0.0, 5.492, 0.0], [0.0, 0.0, 7.766]], "positions": [[1.2357, 1.5103, -0.194172], [3.9817, 1.2357, 0.194172], [1.5103, 4.2563, -0.194172], [4.2563, 3.9817, 0.194172], [0.27457, 0.0, 1.9415], [2.47143, 2.746, 1.9415], [1.2357, 1.5103, 4.077172], [3.9817, 1.2357, 3.688828], [1.5103, 4.2563, 4.077172], [4.2563, 3.9817, 3.688828], [-0.27457, 0.0, 5.8245], [3.02057, 2.746, 5.8245], [0.0, 0.0, 0.0], [2.746, 2.746, 0.0], [0.0, 0.0, 3.883], [2.746, 2.746, 3.883], [2.746, 0.0, 1.9415], [0.0, 2.746, 1.9415], [2.746, 0.0, 5.8245], [0.0, 2.746, 5.8245]]}, "structure_after_relaxing_A": {"symbols": ["O", "O", "O", "O", "O", "O", "O", "O", "O", "O", "O", "O", "Ta", "Nb", "Nb", "Nb", "Na", "Na", "Na", "Na"], "cell": [[5.492, 0.0, 0.0], [0.0, 5.492, 0.0], [-6.3e-05, 0.000449, 7.777301]], "positions": [[1.160922, 1.581713, 7.503079], [3.909074, 1.163399, 0.273659], [1.582863, 4.32905, 7.503642], [4.331015, 3.910736, 0.274221], [0.37732, 0.07767, 1.943273], [2.368537, 2.823442, 1.944356], [1.157918, 1.585793, 4.161665], [3.904032, 1.160327, 3.615971], [1.587905, 4.332122, 4.16133], [4.334019, 3.906656, 3.615636], [5.114616, -0.077221, 5.834028], [3.123399, 2.669007, 5.832945], [0.0, 0.0, 0.0], [2.746, 2.746, 0.0], [-3.2e-05, 0.000225, 3.88865], [2.745968, 2.746225, 3.88865], [2.764129, -0.136751, 1.947051], [-0.018768, 2.611097, 1.947301], [2.727808, 0.1372, 5.83025], [0.018704, 2.881352, 5.83]]}}, {"material": "SrTiO₃", "is_an_ordered_model_of_an_alloy": false, "strains_along_the_cell_vectors_in_the_plane_percent": [-0.58, -0.58], "principal_strains_in_the_plane_percent": [-0.58, -0.58], "strain_along_the_growth_percent": 0.53, "mean_bonds_A": {"Ti–O": 1.953}, "mean_B_O_B_angles_degrees": {"in the plane": 170.7, "across the plane": 179.8}, "electronic_permittivity_r2scan": 5.64, "share_of_exact_exchange": 0.177, "orbitals_of_the_edges_r2scan": {"valence": {"O 2p": 0.992, "Ti 3d": 0.008}, "conduction": {"O 2p": 0.009, "Ti 3d": 0.991}}, "gap_eV": {"r²SCAN": 2.347, "HSE06": 3.427, "dielectric-dependent hybrid": 3.5, "that hybrid with spin–orbit coupling": 3.484}, "structure_before_relaxing_A": {"symbols": ["O", "O", "O", "O", "O", "O", "O", "O", "O", "O", "O", "O", "Ti", "Ti", "Ti", "Ti", "Sr", "Sr", "Sr", "Sr"], "cell": [[5.492, 0.0, 0.0], [0.0, 5.492, 0.0], [0.0, 0.0, 7.839279]], "positions": [[1.2357, 1.5103, -0.195985], [3.9817, 1.2357, 0.195985], [1.5103, 4.2563, -0.195985], [4.2563, 3.9817, 0.195985], [0.274596, 0.0, 1.95982], [2.471404, 2.746, 1.95982], [1.5103, 1.2357, 4.115624], [4.2563, 1.5103, 3.723655], [1.2357, 3.9817, 4.115624], [3.9817, 4.2563, 3.723655], [-0.274596, 0.0, 5.879459], [3.020596, 2.746, 5.879459], [0.0, 0.0, 0.0], [2.746, 2.746, 0.0], [0.0, 0.0, 3.919639], [2.746, 2.746, 3.919639], [2.746, 0.0, 1.95982], [0.0, 2.746, 1.95982], [2.746, 0.0, 5.879459], [0.0, 2.746, 5.879459]]}, "structure_after_relaxing_A": {"symbols": ["O", "O", "O", "O", "O", "O", "O", "O", "O", "O", "O", "O", "Ti", "Ti", "Ti", "Ti", "Sr", "Sr", "Sr", "Sr"], "cell": [[5.492, 0.0, 0.0], [0.0, 5.492, 0.0], [0.0, -0.00057, 7.853409]], "positions": [[1.261617, 1.48382, 7.851562], [4.007617, 1.261611, 0.001847], [1.484383, 4.22982, 7.851562], [4.230383, 4.007611, 0.001847], [0.00262, -0.000142, 1.963352], [2.74338, 2.745858, 1.963352], [1.484383, 1.261326, 3.928552], [4.230383, 1.484105, 3.924858], [1.261617, 4.007326, 3.928552], [4.007617, 4.230105, 3.924858], [5.48938, -0.000427, 5.890057], [2.74862, 2.745573, 5.890057], [0.0, 0.0, -0.0], [2.746, 2.746, -0.0], [0.0, -0.000285, 3.926705], [2.746, 2.745715, 3.926705], [2.745805, -0.000142, 1.963352], [0.000195, 2.745858, 1.963352], [2.746195, -0.000427, 5.890057], [-0.000195, 2.745573, 5.890057]]}}], "superlattice": {"thicknesses_A": {"NaTa₀.₂₅Nb₀.₇₅O₃": 21.4, "SrTiO₃": 25.5}, "atoms_held": [1, 3, 6, 8, 11, 14, 17, 20, 23, 26, 29, 31, 34, 36, 39, 42, 45, 48, 51, 53, 56, 59, 63, 66, 70, 73, 76, 79, 82, 85, 89, 92, 95, 98, 102, 105, 108, 111, 115, 118], "structure_before_relaxing_A": {"symbols": ["O", "O", "O", "O", "O", "O", "O", "O", "O", "O", "O", "O", "O", "O", "O", "O", "O", "O", "O", "O", "O", "O", "O", "O", "O", "O", "O", "O", "O", "O", "O", "O", "O", "Ta", "Ta", "Ta", "Nb", "Nb", "Nb", "Nb", "Nb", "Nb", "Nb", "Nb", "Na", "Na", "Na", "Na", "Na", "Na", "Na", "Na", "Na", "Na", "Na", "O", "O", "O", "O", "O", "O", "O", "O", "O", "O", "O", "O", "O", "O", "O", "O", "O", "O", "O", "O", "O", "O", "O", "O", "O", "O", "O", "O", "O", "O", "O", "O", "O", "O", "O", "O", "O", "O", "O", "Ti", "Ti", "Ti", "Ti", "Ti", "Ti", "Ti", "Ti", "Ti", "Ti", "Ti", "Ti", "Ti", "Sr", "Sr", "Sr", "Sr", "Sr", "Sr", "Sr", "Sr", "Sr", "Sr", "Sr", "Sr", "Sr"], "cell": [[5.492, 0.0, 0.0], [0.0, 5.492, 0.0], [-0.000173, -0.000618, 46.911157]], "positions": [[1.160812, 1.580646, 46.636935], [1.160922, 1.581713, 7.503079], [1.160859, 1.582162, 15.28038], [3.909011, 1.163848, 8.05096], [3.908948, 1.164297, 15.828261], [1.582753, 4.327983, 46.637498], [1.582863, 4.32905, 7.503642], [1.5828, 4.329499, 15.280943], [4.330952, 3.911185, 8.051522], [4.330889, 3.911634, 15.828823], [0.37732, 0.07767, 1.943273], [0.377257, 0.078119, 9.720574], [0.377194, 0.078568, 17.497875], [2.368537, 2.823442, 1.944356], [2.368474, 2.823891, 9.721657], [2.368411, 2.82434, 17.498958], [1.157918, 1.585793, 4.161665], [1.157855, 1.586242, 11.938966], [1.157792, 1.586691, 19.716267], [3.904032, 1.160327, 3.615971], [3.903969, 1.160776, 11.393272], [3.903906, 1.161225, 19.170573], [1.587905, 4.332122, 4.16133], [1.587842, 4.332571, 11.938631], [1.587779, 4.33302, 19.715932], [4.334019, 3.906656, 3.615636], [4.333956, 3.907105, 11.392937], [4.333893, 3.907554, 19.170238], [5.114616, 5.414779, 5.834028], [5.114553, 5.415228, 13.611329], [3.123399, 2.669007, 5.832945], [3.123336, 2.669456, 13.610246], [3.123273, 2.669905, 21.387547], [0.0, -0.0, 0.0], [5.491937, 0.000449, 7.777301], [5.491874, 0.000898, 15.554602], [2.745937, 2.746449, 7.777301], [2.745874, 2.746898, 15.554602], [5.491968, 0.000225, 3.88865], [5.491905, 0.000674, 11.665951], [5.491842, 0.001123, 19.443252], [2.745968, 2.746225, 3.88865], [2.745905, 2.746674, 11.665951], [2.745842, 2.747123, 19.443252], [2.764129, 5.355249, 1.947051], [2.764066, 5.355698, 9.724352], [2.764003, 5.356147, 17.501653], [5.473232, 2.611097, 1.947301], [5.473169, 2.611546, 9.724602], [5.473106, 2.611995, 17.501903], [2.727808, 0.1372, 5.83025], [2.727745, 0.137649, 13.607551], [0.018704, 2.881352, 5.83], [0.018641, 2.881801, 13.607301], [0.018578, 2.88225, 21.384602], [1.261444, 1.485482, 23.349083], [1.261444, 1.484912, 31.202492], [1.261444, 1.484342, 39.055901], [4.007444, 1.262703, 23.352777], [4.007444, 1.262133, 31.206186], [4.007444, 1.261563, 39.059595], [4.007617, 1.261611, 0.001847], [1.48421, 4.231482, 23.349083], [1.48421, 4.230912, 31.202492], [1.48421, 4.230342, 39.055901], [4.23021, 4.008703, 23.352777], [4.23021, 4.008133, 31.206186], [4.23021, 4.007563, 39.059595], [4.230383, 4.007611, 0.001847], [0.002447, 0.00095, 25.314282], [0.002447, 0.00038, 33.167691], [0.002447, -0.00019, 41.0211], [2.743207, 2.74695, 25.314282], [2.743207, 2.74638, 33.167691], [2.743207, 2.74581, 41.0211], [1.48421, 1.262418, 27.279482], [1.48421, 1.261848, 35.132891], [1.48421, 1.261278, 42.9863], [4.23021, 1.485197, 27.275788], [4.23021, 1.484627, 35.129197], [4.23021, 1.484057, 42.982606], [1.261444, 4.008418, 27.279482], [1.261444, 4.007848, 35.132891], [1.261444, 4.007278, 42.9863], [4.007444, 4.231197, 27.275788], [4.007444, 4.230627, 35.129197], [4.007444, 4.230057, 42.982606], [5.489207, 0.001235, 21.387578], [5.489207, 0.000665, 29.240987], [5.489207, 9.5e-05, 37.094396], [5.489207, -0.000475, 44.947805], [2.748447, 2.746665, 29.240987], [2.748447, 2.746095, 37.094396], [2.748447, 2.745525, 44.947805], [5.491827, 0.001092, 23.35093], [5.491827, 0.000522, 31.204339], [5.491827, -4.8e-05, 39.057748], [2.745827, 2.747092, 23.35093], [2.745827, 2.746522, 31.204339], [2.745827, 2.745952, 39.057748], [2.746, 2.746, -0.0], [5.491827, 0.000807, 27.277635], [5.491827, 0.000237, 35.131044], [5.491827, -0.000333, 42.984453], [2.745827, 2.746807, 27.277635], [2.745827, 2.746237, 35.131044], [2.745827, 2.745667, 42.984453], [2.745632, 0.00095, 25.314282], [2.745632, 0.00038, 33.167691], [2.745632, -0.00019, 41.0211], [2.2e-05, 2.74695, 25.314282], [2.2e-05, 2.74638, 33.167691], [2.2e-05, 2.74581, 41.0211], [2.746022, 0.001235, 21.387578], [2.746022, 0.000665, 29.240987], [2.746022, 9.5e-05, 37.094396], [2.746022, -0.000475, 44.947805], [5.491632, 2.746665, 29.240987], [5.491632, 2.746095, 37.094396], [5.491632, 2.745525, 44.947805]]}, "structure_after_relaxing_A": {"symbols": ["O", "O", "O", "O", "O", "O", "O", "O", "O", "O", "O", "O", "O", "O", "O", "O", "O", "O", "O", "O", "O", "O", "O", "O", "O", "O", "O", "O", "O", "O", "O", "O", "O", "Ta", "Ta", "Ta", "Nb", "Nb", "Nb", "Nb", "Nb", "Nb", "Nb", "Nb", "Na", "Na", "Na", "Na", "Na", "Na", "Na", "Na", "Na", "Na", "Na", "O", "O", "O", "O", "O", "O", "O", "O", "O", "O", "O", "O", "O", "O", "O", "O", "O", "O", "O", "O", "O", "O", "O", "O", "O", "O", "O", "O", "O", "O", "O", "O", "O", "O", "O", "O", "O", "O", "O", "Ti", "Ti", "Ti", "Ti", "Ti", "Ti", "Ti", "Ti", "Ti", "Ti", "Ti", "Ti", "Ti", "Sr", "Sr", "Sr", "Sr", "Sr", "Sr", "Sr", "Sr", "Sr", "Sr", "Sr", "Sr", "Sr"], "cell": [[5.492, 0.0, 0.0], [0.0, 5.492, 0.0], [-0.000173, -0.000618, 46.911157]], "positions": [[1.240884, 1.498368, 46.71198], [1.160922, 1.581713, 7.503079], [1.131338, 1.601846, 15.269857], [3.909011, 1.163848, 8.05096], [3.867505, 1.130818, 15.796966], [1.520997, 4.22955, 46.708047], [1.582863, 4.32905, 7.503642], [1.57714, 4.335078, 15.314266], [4.330952, 3.911185, 8.051522], [4.330539, 3.899447, 15.830282], [0.302636, 0.015855, 1.958212], [0.377257, 0.078119, 9.720574], [0.320022, 0.151895, 17.49292], [2.457065, 2.770825, 1.937846], [2.368474, 2.823891, 9.721657], [2.398191, 2.777602, 17.4982], [1.118971, 1.586596, 4.139878], [1.157855, 1.586242, 11.938966], [1.114645, 1.648867, 19.727302], [3.845731, 1.082669, 3.652796], [3.903969, 1.160776, 11.393272], [3.853551, 1.119023, 19.305096], [1.618945, 4.335584, 4.144291], [1.587842, 4.332571, 11.938631], [1.679564, 4.425767, 19.560512], [4.392975, 3.831431, 3.655388], [4.333956, 3.907105, 11.392937], [4.378556, 3.884553, 19.18307], [5.11262, 5.388277, 5.841286], [5.114553, 5.415228, 13.611329], [3.108337, 2.644052, 5.834281], [3.123336, 2.669456, 13.610246], [2.983047, 2.804615, 21.390628], [-0.01591, 0.009705, 0.045083], [5.491937, 0.000449, 7.777301], [5.543608, 0.012809, 15.53939], [2.745937, 2.746449, 7.777301], [2.806394, 2.725417, 15.565408], [5.444034, 0.12529, 3.92131], [5.491905, 0.000674, 11.665951], [5.487997, -0.106926, 19.436843], [2.781873, 2.875867, 3.879913], [2.745905, 2.746674, 11.665951], [2.683686, 2.663518, 19.461088], [2.689079, 5.516271, 1.880818], [2.764066, 5.355698, 9.724352], [2.765687, 5.321645, 17.4936], [5.530636, 2.749141, 1.88308], [5.473169, 2.611546, 9.724602], [5.496654, 2.584339, 17.489459], [2.708352, 0.193316, 5.828217], [2.727745, 0.137649, 13.607551], [0.030893, 2.930277, 5.828578], [0.018641, 2.881801, 13.607301], [-0.047489, 2.756582, 21.62908], [1.37904, 1.359304, 23.256793], [1.261444, 1.484912, 31.202492], [1.26435, 1.48068, 39.028184], [4.111817, 1.346511, 23.445556], [4.007444, 1.262133, 31.206186], [4.019411, 1.273788, 39.077981], [3.944452, 1.192361, 0.105334], [1.387992, 4.114155, 23.323271], [1.48421, 4.230912, 31.202492], [1.47651, 4.230305, 39.028483], [4.1075, 4.124744, 23.52288], [4.23021, 4.008133, 31.206186], [4.221197, 4.023972, 39.077924], [4.278559, 3.920698, 0.099628], [0.108099, 0.026039, 25.328851], [0.002447, 0.00038, 33.167691], [0.070476, -0.001687, 41.013975], [2.653074, 2.698139, 25.328753], [2.743207, 2.74638, 33.167691], [2.677062, 2.743696, 41.00711], [1.480035, 1.263315, 27.353702], [1.48421, 1.261848, 35.132891], [1.432472, 1.305902, 43.040566], [4.220536, 1.455281, 27.254738], [4.23021, 1.484627, 35.129197], [4.18926, 1.437709, 42.891912], [1.283402, 4.011823, 27.314997], [1.261444, 4.007848, 35.132891], [1.307458, 4.056033, 43.041616], [4.035587, 4.198336, 27.226813], [4.007444, 4.230627, 35.129197], [4.052103, 4.187911, 42.89028], [5.322878, -0.109272, 21.385362], [5.462805, -0.012591, 29.245986], [5.489207, 9.5e-05, 37.094396], [5.338958, -0.016953, 44.936095], [2.779923, 2.754981, 29.245952], [2.748447, 2.746095, 37.094396], [2.892768, 2.731443, 44.92269], [5.474133, 0.040106, 23.385575], [5.491827, 0.000522, 31.204339], [5.497816, 0.005434, 39.038567], [2.736212, 2.791559, 23.385437], [2.745827, 2.746522, 31.204339], [2.738449, 2.751357, 39.069721], [2.717039, 2.771411, 0.060485], [5.491629, 0.032077, 27.287713], [5.491827, 0.000237, 35.131044], [5.478769, 0.02877, 42.938152], [2.724604, 2.769772, 27.28812], [2.745827, 2.746237, 35.131044], [2.74854, 2.776191, 43.009315], [2.741647, 0.028241, 25.335204], [2.745632, 0.00038, 33.167691], [2.742849, 0.014852, 41.008845], [-0.013328, 2.776915, 25.305259], [2.2e-05, 2.74638, 33.167691], [-0.001086, 2.760856, 41.008914], [2.742455, 0.017288, 21.55633], [2.750236, 0.001319, 29.247367], [2.746022, 9.5e-05, 37.094396], [2.734557, 0.038435, 44.894786], [5.485298, 2.752015, 29.241546], [5.491632, 2.746095, 37.094396], [5.486286, 2.775849, 44.895221]]}}, "run_times": ["r²SCAN relaxation of a strained layer in the DFT code, 4 runs (20 atoms): 21 to 71 s each on 16 vCPUs (AMD EPYC, Intel Xeon).", "r²SCAN bands and permittivity of a strained layer in the DFT code, 2 runs (20 atoms): 84 to 256 s each on 16 vCPUs (AMD EPYC, Intel Xeon).", "r²SCAN, HSE06, dielectric-dependent hybrid and spin–orbit levels of a strained layer in the DFT code, 2 runs (20 atoms): 143 to 283 s each on 16 vCPUs (AMD EPYC, Intel Xeon).", "r²SCAN relaxation of the superlattice (120 atoms): 520 s on 16 vCPUs (Intel Xeon)."]}